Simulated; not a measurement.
{"series": "Permittivity and gap: rutile TiO₂ with 4 Zn for Ti and 8 M for Ti in 12 formula units, in the lowest arrangement found, stress-free", "what_changes": "M", "about": "These values are gathered from the members' own records, and the series may have further members that aren't given here. A pair of members is compared in the methods that have both. The methods disagree on it if two put it in opposite orders, each by more than any stated margin, and it's otherwise too close to tell if one is within that margin. Signs are counted likewise. A percentage is null where the mean size is within the margin. Agreement between methods doesn't show that they're right.", "quantities": [{"quantity": "1000 over the mean static permittivity", "methods_and_checks": ["DFT in VASP at 0 K, in small ordered cells, from structures that the learned potential PET-MAD proposed. Each functional has its own relaxations. A ferroelectric cell's permittivity is that of one frozen domain. So a dopant or strain that makes it more polar can lower it here, and yet raise it at room temperature, by bringing the Curie point nearer. No such permittivity has a check against measurements. Of the checks against measurements that bear on such cells, r²SCAN+rVV10 passed 1 and missed 3, as the members' records say. It missed the check of changes with doping and alloying. A doped cell is one arrangement in one shape of cell, either of which can decide the sign of a change. Undoped rutile TiO₂ is much too soft here. Its permittivity in r²SCAN+rVV10 is about 270 along a and 440 along c, against a measured 90 and 167 at room temperature, and 115 and 251 at 4 K (Samara and Peercy). So it probably turns polar too readily with strain or dopants. In PBEsol even the stress-free crystal distorts, by its vibration at (½, ½, ¼), which the real one doesn't."], "members": [{"member": "Sb", "note": "As the cell repeats, its added Sb and Zn atoms form an endless network of sites under 4.7 Å apart. Its own record lists a doubt.", "r²SCAN+rVV10": 83.0, "PBEsol": 75.8, "LDA": 79.7}, {"member": "Ta", "note": "As the cell repeats, its added Ta and Zn atoms form an endless network of sites under 4.7 Å apart.", "r²SCAN+rVV10": 27.7, "PBEsol": 25.8, "LDA": 28.0}], "agreement": {"margin": 0.7, "all methods": {"on_each_member's_sign": {"agree": 2, "disagree": 0}, "on_each_pair's_order": {"agree": 1, "disagree": 0}}, "PBEsol against r²SCAN+rVV10": {"on_each_member's_sign": {"agree": 2, "disagree": 0}, "on_each_pair's_order": {"agree": 1, "disagree": 0}, "mean_difference": -4.55, "mean_absolute_difference_as_percent_of_the_mean_size": 8.2, "mean_absolute_difference_in_changes_between_members_as_percent_of_their_mean_size": 9.6}, "LDA against r²SCAN+rVV10": {"on_each_member's_sign": {"agree": 2, "disagree": 0}, "on_each_pair's_order": {"agree": 1, "disagree": 0}, "mean_difference": -1.5, "mean_absolute_difference_as_percent_of_the_mean_size": 3.3, "mean_absolute_difference_in_changes_between_members_as_percent_of_their_mean_size": 6.5}}}, {"quantity": "the permittivity between fields of ±1 MV/cm along the most polarisable axis", "methods_and_checks": ["DFT in VASP at 0 K, in small ordered cells, from structures that the learned potential PET-MAD proposed. Each functional has its own relaxations. Of the checks against measurements that bear on such cells, r²SCAN+rVV10 passed none and missed 1, as the members' records say. A doped cell is one arrangement in one shape of cell, either of which can decide the sign of a change."], "members": [{"member": "Sb", "note": "As the cell repeats, its added Sb and Zn atoms form an endless network of sites under 4.7 Å apart. Its own record lists a doubt.", "r²SCAN+rVV10": 13.0, "PBEsol": 14.3, "LDA": 13.6}, {"member": "Ta", "note": "As the cell repeats, its added Ta and Zn atoms form an endless network of sites under 4.7 Å apart.", "r²SCAN+rVV10": 36.7, "PBEsol": 39.4, "LDA": 36.1}], "agreement": {"margin": 1.1, "all methods": {"on_each_member's_sign": {"agree": 2, "disagree": 0}, "on_each_pair's_order": {"agree": 1, "disagree": 0}}, "PBEsol against r²SCAN+rVV10": {"on_each_member's_sign": {"agree": 2, "disagree": 0}, "on_each_pair's_order": {"agree": 1, "disagree": 0}, "mean_difference": 2.0, "mean_absolute_difference_as_percent_of_the_mean_size": 8.0, "mean_absolute_difference_in_changes_between_members_as_percent_of_their_mean_size": 5.9}, "LDA against r²SCAN+rVV10": {"on_each_member's_sign": {"agree": 2, "disagree": 0}, "on_each_pair's_order": {"agree": 1, "disagree": 0}, "mean_difference": 0.0, "mean_absolute_difference_as_percent_of_the_mean_size": 2.4, "mean_absolute_difference_in_changes_between_members_as_percent_of_their_mean_size": 5.1}}}, {"quantity": "the gap, in eV", "methods_and_checks": ["DFT in VASP at 0 K, in small ordered cells, from structures that the learned potential PET-MAD proposed. Each functional has its own relaxations, but for the hybrids and any G₀W₀, which are on the r²SCAN+rVV10 structures. Of the checks against measurements that bear on such cells, HSE06 passed 1 and missed none, as the members' records say. A doped cell is one arrangement in one shape of cell, either of which can decide the sign of a change."], "members": [{"member": "Sb", "note": "As the cell repeats, its added Sb and Zn atoms form an endless network of sites under 4.7 Å apart. Its own record lists a doubt.", "r²SCAN+rVV10": 1.64, "PBEsol": 0.79, "LDA": 1.06, "HSE06": 2.8, "dielectric-dependent hybrid": 3.14}, {"member": "Ta", "note": "As the cell repeats, its added Ta and Zn atoms form an endless network of sites under 4.7 Å apart.", "r²SCAN+rVV10": 3.41, "PBEsol": 2.85, "LDA": 2.79, "HSE06": 4.52, "dielectric-dependent hybrid": 4.58}], "agreement": {"margin": 0.02, "all methods": {"on_each_member's_sign": {"agree": 2, "disagree": 0}, "on_each_pair's_order": {"agree": 1, "disagree": 0}}, "PBEsol against r²SCAN+rVV10": {"on_each_member's_sign": {"agree": 2, "disagree": 0}, "on_each_pair's_order": {"agree": 1, "disagree": 0}, "mean_difference": -0.705, "mean_absolute_difference_as_percent_of_the_mean_size": 27.9, "mean_absolute_difference_in_changes_between_members_as_percent_of_their_mean_size": 16.4}, "LDA against r²SCAN+rVV10": {"on_each_member's_sign": {"agree": 2, "disagree": 0}, "on_each_pair's_order": {"agree": 1, "disagree": 0}, "mean_difference": -0.6, "mean_absolute_difference_as_percent_of_the_mean_size": 23.8, "mean_absolute_difference_in_changes_between_members_as_percent_of_their_mean_size": 2.3}, "HSE06 against r²SCAN+rVV10": {"on_each_member's_sign": {"agree": 2, "disagree": 0}, "on_each_pair's_order": {"agree": 1, "disagree": 0}, "mean_difference": 1.13, "mean_absolute_difference_as_percent_of_the_mean_size": 45.0, "mean_absolute_difference_in_changes_between_members_as_percent_of_their_mean_size": 2.8}, "dielectric-dependent hybrid against r²SCAN+rVV10": {"on_each_member's_sign": {"agree": 2, "disagree": 0}, "on_each_pair's_order": {"agree": 1, "disagree": 0}, "mean_difference": 1.33, "mean_absolute_difference_as_percent_of_the_mean_size": 52.9, "mean_absolute_difference_in_changes_between_members_as_percent_of_their_mean_size": 18.6}}}]}